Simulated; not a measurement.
{"formula": "Hf2SnSb3", "space_group": "P-4m2", "property": "Bader charges", "method": {"name": "r²SCAN, with Bader's analysis of the density", "program": "our DFT code", "known_error": "In our tests on over 100 crystals, our DFT code's and VASP's mean charges of an element differed by 0.01 e in the median, and by about 0.3 e at most, in perchlorates, where our DFT code's match a calculation with all the electrons."}, "notes": ["Sites are numbered by element in the order of the structure's list, and are given only where an element's atoms differ by 0.05 e or more.", "A Bader charge is not an oxidation state: in a salt it's usually smaller, and in an alloy it also counts how the atoms share the space.", "Our own script averages the atoms' charges, and gives any maximum of the density on a bond between two like atoms of a non-metal or metalloid to those atoms.", "Electrons between the atoms, as in an electride, count as an atom's unless the density has a maximum there.", "The values leave out spin–orbit coupling.", "The remaining notes are on the crystal's structure and ground state.", "r²SCAN puts grey tin, the reference for Sn, about 0.1 eV per atom too far below white tin, the metal (against the real difference in Mehl et al., arXiv:2010.07168). So a metal's formation energy can be about 0.1 eV too high for each Sn atom, as our fit to measured intermetallics also finds, with a wide scatter. That changes its energy above the hull only where elemental Sn is a competing phase."], "structure": {"cell": {"a": 4.063, "c": 8.662}, "sites": [["Hf", "2g", 0, 0.5, 0.2661], ["Sn", "1a", 0, 0, 0], ["Sb", "1b", 0.5, 0.5, 0], ["Sb", "2g", 0, 0.5, 0.6143]], "relaxed_in": "r²SCAN", "starting_structure": "a calculated one, made by putting other elements into a structure from the Materials Project or the Crystallography Open Database and relaxing it with the learned potential PET-OMat"}, "values": {"mean_charges_e": {"Hf": 1.48, "Sn": -0.33, "Sb": -0.87}, "charges_of_unlike_sites_e": {"Sb1": -0.72, "Sb2": -0.95}, "mean_basin_volumes_Å3": {"Hf": 16.0, "Sn": 23.6, "Sb": 29.1}}, "ground_state": {"method": "r²SCAN", "program": "our DFT code", "energy_above_hull_meV_per_atom": 37, "magnetic_order": "none"}, "run_times": {"this_property": ["Our DFT code, r²SCAN single point with Bader charges (6 atoms, 576 k-points): 33 s on 4 vCPUs (AMD EPYC)."]}}